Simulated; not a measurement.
{"formula": "Ti5NbNi4", "space_group": "P4/mmm", "property": "orbital make-up of the electronic states", "method": {"name": "r²SCAN, with Löwdin's projections of the states", "program": "our DFT code", "known_error": "In our tests on 61 crystals, our DFT code and VASP agreed within 0.05 eV on a centre and 1 point on a share nine times in ten, but another choice of orbitals often changes a share by 10 to 60% of itself, and typically moves a centre by 0.1 eV, or by 0.3 for an early metal's d and 0.7 for a metal's p."}, "notes": ["Our DFT code projects the states on free atoms' orbitals, made orthogonal by Löwdin's method, and our own script averages over energy, so counts and shares are approximate.", "A shell's centre is the mean energy of the middle 80% of its filled states, over all its element's atoms, and its marks are the means around their 10% and 90% points. Its count includes its share of the bonds, so a formally empty shell has one too.", "Energies are from the Fermi level, and states are counted down to −12 eV, or −17 for Ti 3d and Nb 4d. A shell may have gaps between its marks, so its centre is a mean and needn't be a level. Weight in a distant band can pull a mark far out, and the centre too.", "Densities of states are of both spins, and are converged to about 5%, except beside narrow peaks and in dips. Those at the Fermi level are averaged over about 0.1 eV, so beside a steep edge they take in its tail.", "The rest of the states lies in shells that aren't named, such as most elements' outer s, or in no orbital, as between the atoms. Most metals' empty p shells aren't projected on, so their neighbours' counts and shares take in part of that weight.", "The remaining notes are on the crystal's structure and ground state.", "r²SCAN can give a metal moments that are too large, or that the real one lacks, and can choose the wrong order."], "caution": "The crystal's structure or ground state is in some doubt; see the notes after the results.", "values": {"filled_shells": {"Ti 3d": {"electrons_per_atom": 2.9, "centre_eV": -2.07, "lower_mark_eV": -4.0, "upper_mark_eV": -0.3}, "Nb 4d": {"electrons_per_atom": 4.5, "centre_eV": -1.9, "lower_mark_eV": -3.5, "upper_mark_eV": -0.6}, "Ni 3d": {"electrons_per_atom": 8.8, "centre_eV": -2.47, "lower_mark_eV": -3.5, "upper_mark_eV": -1.1}}, "states_at_the_fermi_level_per_eV_per_atom": 0.88, "mean_states_per_eV_per_atom_in_ranges_from_the_fermi_level": {"−1.5 to 0 eV": 0.87, "−0.3 to 0 eV": 0.95, "0 to 0.3 eV": 0.87, "0 to 1.5 eV": 1.28}, "shares_at_the_fermi_level_percent": {"Ti 3d": 57, "Ni 3d": 22, "Nb 4d": 6, "the rest": 15}, "states_at_the_fermi_level_per_eV_per_atom_of_its_element": {"Ti 3d": 1.01, "Nb 4d": 0.48, "Ni 3d": 0.49}}, "structure": {"cell": {"a": 2.928, "c": 16.651}, "sites": [["Ti", "1a", 0, 0, 0], ["Ti", "2g", 0, 0, 0.1886], ["Ti", "2g", 0, 0, 0.3773], ["Nb", "1d", 0.5, 0.5, 0.5], ["Ni", "2h", 0.5, 0.5, 0.085], ["Ni", "2h", 0.5, 0.5, 0.2917]], "relaxed_in": "r²SCAN", "starting_structure": "a calculated one from the Alexandria database"}, "ground_state": {"method": "r²SCAN", "program": "our DFT code", "energy_above_hull_meV_per_atom": 63, "magnetic_order": "antiferromagnetic", "kind_of_order_is_decided_in_this_method": false}, "notes_on_the_results": {"notes": ["Within 1.5 eV of the Fermi level the density of states, per eV and atom and averaged over about 0.1 eV, is highest (1.72) at +0.85 eV. Within 1.5 eV of the Fermi level it is lowest (0.51) at −1.20 eV.", "The remaining notes are on the crystal's structure and ground state.", "The magnetic order is undecided, since the lowest states are too close to rank with confidence."]}, "run_times": {"this_property": ["Our DFT code, r²SCAN single point with density of states (10 atoms, 432 k-points, 1,936-point k-mesh for the density of states, spin-polarised): 1.8 min on 16 vCPUs (AMD EPYC)."]}}